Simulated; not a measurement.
{"formula": "SrC8", "space_group": "P6/mmm", "property": "relaxed structure and formation energy", "method": {"name": "r²SCAN", "program": "dft", "known_error": "On alloys and other crystals with few anions or none in our tests, it missed measured formation enthalpies by 0.05 eV per atom and volumes by 1.5% on average. Its competing phases and elements may have used one too. Put on one zero, their energies agreed within 0.13 meV per atom in nine of ten, but about one magnetic run in fifty ended in another state."}, "notes": ["A learned potential took the relaxation's first steps, and DFT finished it. No distortion of lower symmetry was looked for, except any that an order of spins or orbitals brings, so the crystal may be unstable against one.", "The hull is built from a list of measured and predicted phases of these elements, in the same method. Most of those were relaxed by a learned potential and then loosely by DFT, which in a few left the potential's cell as it was.", "The states at the Fermi level are averaged over about 0.1 eV.", "A label such as C1 counts that element's sites, in the structure's order."], "values": {"formation_energy_eV_per_atom": -0.056, "energy_above_hull_meV_per_atom": 7, "cohesive_energy_eV_per_atom": 7.02, "band_gap_eV": 0.0, "states_at_fermi_level_per_eV_per_atom": 0.22, "unenhanced_sommerfeld_coefficient_mJ_per_K2_per_mol_of_atoms": 0.51, "density_g_per_cm3": 2.93, "volume_Å3_per_atom": 11.58, "magnetic_order": "none", "dimensions_of_bonding": 3, "is_polar": false, "nearest_neighbours_Å": {"C–C": 1.43, "Sr–C": 2.83}, "neighbours": {"Sr": "12 C at 2.83 Å", "C1": "3 C at 1.43 Å", "C2": "3 C (1 at 1.43 and 2 at 1.44 Å) and 2 Sr at 2.83 Å"}, "lowest_mixture_of_other_formulas": [{"formula": "SrC6", "space_group": "P6_3/mmc", "share_of_atoms": 0.778, "formation_energy_eV_per_atom": -0.081, "structure_is_from": "the Materials Project"}, {"formula": "C", "share_of_atoms": 0.222}], "energy_above_that_mixture_meV_per_atom": 7}, "structure": {"cell": {"a": 4.977, "c": 4.859}, "sites": [["Sr", "1a", 0, 0, 0], ["C", "2d", "1/3", "2/3", 0.5], ["C", "6m", 0.1672, 0.3344, 0.5]], "relaxed_in": "r²SCAN", "before_relaxation": {"source": "a calculated one, made by putting other elements into a structure from the Materials Project or the Crystallography Open Database and relaxing it with the learned potential PET-OMat", "space_group": "P6/mmm", "cell": {"a": 4.997, "c": 4.861}, "sites": [["Sr", "1a", 0, 0, 0], ["C", "2d", "1/3", "2/3", 0.5], ["C", "6m", 0.1675, 0.335, 0.5]]}}, "notes_on_the_results": {"notes": ["Through its 12 C, Sr shares faces with 2 Sr.", "The formation energy is relative to fcc Sr (ferromagnetic in r²SCAN, unlike the real metal; the moments lower that metal by about 8 meV per Sr atom) and graphite.", "Another structure of this formula, one from OQMD in space group Fddd, lies 5 meV per atom below the crystal. That structure has a formation energy of −0.061 eV per atom and 11.4 Å³ per atom, and is listed with 18 atoms in its primitive cell. On its own mesh of k-points, that structure's gap is zero in r²SCAN.", "No moments survive from a start with parallel spins.", "Its electrons could fill whole bands, but these overlap the next by at least 1.72 eV."]}, "run_times": {"relaxation_and_ground_state": ["The learned potential PET-MAD, first guess at the structure, which DFT may not use (9 atoms): 10 s on 4 vCPUs (AMD EPYC).", "r²SCAN single point, 3 runs (9 atoms): from 3 s (7×7×7 k-mesh, light settings) to 5 s (7×7×7 k-mesh, spin-polarised, light settings) on 4 vCPUs, summing to 13 s.", "r²SCAN single point (9 atoms, 10×10×10 k-mesh): 9 s on 16 vCPUs (Intel Xeon).", "r²SCAN relaxation (9 atoms, 8×8×8 k-mesh, 5 steps): 8 s on 4 vCPUs (AMD EPYC 9R45).", "r²SCAN single point with band energies (9 atoms, 8×8×8 k-mesh, bands at 188 k-points): 9 s on 4 vCPUs (Intel Xeon Platinum 8375C).", "Together these used 5.1 vCPU-minutes."]}}